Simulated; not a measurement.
{"material": "monolayer TiS₃ on W(110)", "family": "contacts to monolayer semiconductors", "design": {"channel": "TiS3", "contact": "W", "face": null}, "system": "monolayer TiS₃ on W(110)", "channel": "TiS₃", "contact": "W", "contact_structure": "bcc", "contact_face": "(110)", "method": "One unstrained sheet on a slab of the contact, relaxed in r²SCAN+rVV10 by our DFT code, with 0.1 eV of Gaussian smearing, from a structure that the learned potential PET-MAD had chosen and relaxed. The free sheet's HSE06 band edges, with spin–orbit shifts from r²SCAN in VASP, are placed by the electrostatic potential at the sheet's innermost atoms. The values are the cells' weighted mean.", "check_against_measurements": {"summary": "Against published spectra of 18 monolayers on clean conductors (such as those of Bruix et al.), hole barriers were 0.20 eV off (root mean square, and 0.64 at worst), and the change from one channel to another 0.13 eV off, while three monolayer transistors' electron barriers (Xing et al. and Liu et al.) were 0.16 to 0.63 eV under the calculated ones. The change from one contact to another is much less sure: in those spectra it was 0.23 eV off, no better than predicting no change (0.20), and in devices, mostly of thicker flakes that were calculated as one sheet, it was 0.34 eV off against 0.42, a gain that rests on one laboratory's series, with only 5 of 14 large calculated changes measured at half their size or more. One more measured contact gave no result, as its relaxation didn't settle. A later comparison, with one spectrum each of MoSSe, WSSe, PtTe₂, phosphorene, arsenene and PbI₂ (such as that of Sakano et al.), was worse: their hole barriers were 0.38 eV off (0.73 for phosphorene), and a change of channel 0.41 eV, against 0.73 for predicting none. Beyond those, only the dichalcogenides of Mo and W, PtSe₂, InSe and GaSe were compared. The other properties, the metallic compounds and most of the other contacts weren't.", "properties": {"electron barrier": {"bar": "missed, with an error of 0.23 eV in a change of contact in spectra, against 0.20 for predicting no change, though it met the bar in devices and, over all the spectra, for a change of channel", "least_change_taken_as_resolved": "0.45 eV"}, "hole barrier": {"bar": "missed, with an error of 0.23 eV in a change of contact in spectra, against 0.20 for predicting no change, though it met the bar in devices and, over all the spectra, for a change of channel", "least_change_taken_as_resolved": "0.45 eV"}}, "failed": {"a barrier's change between two contacts, against spectra": "an error in a change of 0.23 eV, against a bar of 0.40 and 0.20 for predicting no change, though it beat that against devices"}}, "limits": "This is an ideal, clean and static contact to an undoped sheet, unlike a metal that is evaporated straight onto one. The free sheet's edges are moved rigidly, which leaves out the contact's screening of the gap and the mixing of their states. Barriers read from transistors can be far lower. Only pure Fe, Co and Ni have spin, and no charge density wave is looked for, though a contact's free top layer can relax into one. The sheet can shift one thin slab's work function by up to about 0.3 eV.", "caution": "Some of these results are doubtful; see the notes after them.", "definitions": "The electron barrier is the sheet's conduction edge less the Fermi level, and the hole barrier the Fermi level less its valence edge. The spacing is between the two facing planes of atoms. The work of separation parts the two without letting either relax.", "free_sheet": {"structure": "ZrSe₃ type", "lattice_A": [3.401, 5.006], "ionisation_energy_eV": 5.817, "electron_affinity_eV": 4.702}, "values": {"electron_barrier_eV": -0.024, "hole_barrier_eV": 1.139, "work_function_of_slab_underside_eV": 4.976, "vacuum_level_change_on_adding_sheet_eV": -0.148, "rigid_work_of_separation_J_per_m2": 5.802, "spacing_between_outer_planes_A": 1.873}, "cells": [{"contact_thickness": "4 planes", "contact_strains": [0.0402, -0.0349], "area_A2": 85.13, "weight": 0.5, "values": {"electron_barrier_eV": -0.028, "hole_barrier_eV": 1.143, "work_function_of_slab_underside_eV": 4.984, "vacuum_level_change_on_adding_sheet_eV": -0.157, "rigid_work_of_separation_J_per_m2": 5.809, "spacing_between_outer_planes_A": 1.872}, "largest_force_eV_per_A": 0.035, "structure_from_learned_potential": {"cell_A": [[-6.802, 5.006, 0.0], [-3.401, -10.012, 0.0], [0.0, 0.0, 28.465]], "symbols": ["Ti", "Ti", "S", "S", "S", "S", "S", "S", "Ti", "Ti", "S", "S", "S", "S", "S", "S", "Ti", "Ti", "S", "S", "S", "S", "S", "S", "Ti", "Ti", "S", "S", "S", "S", "S", "S", "Ti", "Ti", "S", "S", "S", "S", "S", "S", "W", "W", "W", "W", "W", "W", "W", "W", "W", "W", "W", "W", "W", "W", "W", "W", "W", "W", "W", "W", "W", "W", "W", "W", "W", "W", "W", "W", "W", "W", "W", "W", "W", "W", "W", "W", "W", "W", "W", "W", "W", "W", "W", "W", "W", "W", "W", "W"], "positions_A": [[-7.989, -4.86, 19.99], [-6.259, -2.548, 17.242], [-6.03, -4.18, 15.394], [-6.261, -3.847, 21.433], [-7.936, -1.541, 15.6], [-6.324, -0.89, 21.351], [-7.938, -2.379, 18.983], [-6.303, -4.921, 18.19], [-7.999, 0.162, 19.858], [-6.353, 2.616, 17.346], [-6.486, 1.296, 15.182], [-6.331, 1.144, 21.402], [-7.951, 3.828, 15.8], [-6.312, 4.141, 21.465], [-8.059, 2.666, 19.023], [-6.288, 0.173, 18.075], [-4.564, -4.861, 19.902], [-2.881, -2.369, 17.24], [-2.819, -3.813, 15.194], [-2.88, -3.847, 21.384], [-4.789, -1.43, 15.518], [-2.932, -0.871, 21.419], [-4.583, -2.362, 18.949], [-2.893, -4.85, 18.056], [-4.623, 0.159, 19.919], [-2.963, 2.555, 17.456], [-3.193, 1.411, 15.295], [-2.93, 1.166, 21.436], [-4.6, 3.558, 15.998], [-2.852, 4.128, 21.435], [-4.644, 2.633, 19.106], [-2.908, 0.158, 18.133], [-1.215, 0.169, 19.966], [0.654, 2.439, 17.258], [1.055, 0.873, 15.347], [0.492, 1.172, 21.461], [-0.857, 3.337, 15.477], [0.533, 4.128, 21.359], [-1.11, 2.64, 18.978], [0.496, 0.122, 18.221], [-4.839, 2.477, 13.74], [-5.495, -0.079, 13.515], [-2.783, 0.02, 13.484], [-0.105, -0.026, 13.559], [-6.439, -2.475, 13.773], [-3.718, -2.39, 13.511], [-1.036, -2.431, 13.664], [-7.484, -4.984, 13.728], [-4.457, -4.945, 13.73], [-1.386, -5.05, 13.678], [-5.387, -7.48, 13.537], [-2.571, -7.419, 13.732], [-5.81, 3.754, 11.384], [-6.66, 1.252, 11.384], [-3.826, 1.252, 11.384], [-4.393, -8.76, 11.384], [-7.511, -1.252, 11.384], [-4.676, -1.252, 11.384], [-1.842, -1.252, 11.384], [-8.361, -3.754, 11.384], [-5.527, -3.754, 11.384], [-2.692, -3.754, 11.384], [-6.377, -6.258, 11.384], [-3.543, -6.258, 11.384], [-3.401, -10.012, 9.15], [-0.85, -2.503, 9.15], [-4.818, 2.503, 9.15], [-5.385, -7.509, 9.15], [-1.7, -5.006, 9.15], [-5.668, 0.0, 9.15], [-2.834, 0.0, 9.15], [-2.551, -7.509, 9.15], [-6.519, -2.503, 9.15], [-3.684, -2.503, 9.15], [-7.369, -5.006, 9.15], [-4.535, -5.006, 9.15], [-4.393, -8.76, 7.0], [-1.842, -1.252, 7.0], [-5.81, 3.754, 7.0], [-6.377, -6.258, 7.0], [-2.692, -3.754, 7.0], [-6.66, 1.252, 7.0], [-3.826, 1.252, 7.0], [-3.543, -6.258, 7.0], [-7.511, -1.252, 7.0], [-4.676, -1.252, 7.0], [-8.361, -3.754, 7.0], [-5.527, -3.754, 7.0]]}, "structure_after_dft": {"cell_A": [[-6.802, 5.006, 0.0], [-3.401, -10.012, 0.0], [0.0, 0.0, 28.465]], "symbols": ["Ti", "Ti", "S", "S", "S", "S", "S", "S", "Ti", "Ti", "S", "S", "S", "S", "S", "S", "Ti", "Ti", "S", "S", "S", "S", "S", "S", "Ti", "Ti", "S", "S", "S", "S", "S", "S", "Ti", "Ti", "S", "S", "S", "S", "S", "S", "W", "W", "W", "W", "W", "W", "W", "W", "W", "W", "W", "W", "W", "W", "W", "W", "W", "W", "W", "W", "W", "W", "W", "W", "W", "W", "W", "W", "W", "W", "W", "W", "W", "W", "W", "W", "W", "W", "W", "W", "W", "W", "W", "W", "W", "W", "W", "W"], "positions_A": [[-8.104, -4.959, 20.002], [-6.367, -2.546, 17.222], [-6.052, -4.247, 15.369], [-6.369, -3.961, 21.446], [-7.952, -1.549, 15.598], [-6.446, -1.017, 21.413], [-8.024, -2.464, 19.008], [-6.423, -5.023, 18.193], [-8.112, 0.045, 19.898], [-6.509, 2.522, 17.414], [-6.546, 1.263, 15.136], [-6.452, 1.019, 21.472], [-8.07, 3.668, 15.931], [-6.417, 4.059, 21.507], [-8.188, 2.551, 19.113], [-6.39, 0.054, 18.107], [-4.673, -4.974, 19.894], [-2.977, -2.447, 17.293], [-2.885, -3.846, 15.142], [-3.007, -3.967, 21.408], [-4.79, -1.452, 15.552], [-3.037, -0.974, 21.475], [-4.708, -2.488, 18.99], [-2.976, -4.972, 18.054], [-4.743, 0.032, 19.975], [-3.195, 2.499, 17.594], [-3.202, 1.433, 15.291], [-3.041, 1.064, 21.478], [-4.767, 3.408, 16.099], [-2.951, 4.016, 21.442], [-4.832, 2.518, 19.22], [-3.046, 0.052, 18.177], [-1.329, 0.068, 19.99], [0.62, 2.392, 17.241], [1.065, 0.777, 15.333], [0.383, 1.09, 21.483], [-0.8, 3.295, 15.383], [0.412, 4.008, 21.381], [-1.211, 2.527, 18.964], [0.374, 0.035, 18.239], [-4.888, 2.518, 13.712], [-5.482, -0.088, 13.509], [-2.785, 0.02, 13.496], [-0.099, -0.03, 13.491], [-6.457, -2.473, 13.768], [-3.759, -2.381, 13.484], [-1.075, -2.397, 13.663], [-7.468, -4.974, 13.617], [-4.465, -4.978, 13.696], [-1.378, -5.052, 13.688], [-5.41, -7.51, 13.503], [-2.543, -7.468, 13.716], [-5.81, 3.754, 11.374], [-6.66, 1.252, 11.374], [-3.826, 1.252, 11.374], [-4.393, -8.76, 11.374], [-7.511, -1.252, 11.374], [-4.676, -1.252, 11.374], [-1.842, -1.252, 11.374], [-8.361, -3.754, 11.374], [-5.527, -3.754, 11.374], [-2.692, -3.754, 11.374], [-6.377, -6.258, 11.374], [-3.543, -6.258, 11.374], [-3.401, -10.012, 9.138], [-0.85, -2.503, 9.138], [-4.818, 2.503, 9.138], [-5.385, -7.509, 9.138], [-1.7, -5.006, 9.138], [-5.668, 0.0, 9.138], [-2.834, 0.0, 9.138], [-2.551, -7.509, 9.138], [-6.519, -2.503, 9.138], [-3.684, -2.503, 9.138], [-7.369, -5.006, 9.138], [-4.535, -5.006, 9.138], [-4.393, -8.76, 6.982], [-1.842, -1.252, 6.982], [-5.81, 3.754, 6.982], [-6.377, -6.258, 6.982], [-2.692, -3.754, 6.982], [-6.66, 1.252, 6.982], [-3.826, 1.252, 6.982], [-3.543, -6.258, 6.982], [-7.511, -1.252, 6.982], [-4.676, -1.252, 6.982], [-8.361, -3.754, 6.982], [-5.527, -3.754, 6.982]]}}, {"contact_thickness": "5 planes", "contact_strains": [0.0402, -0.0349], "area_A2": 85.13, "weight": 0.5, "values": {"electron_barrier_eV": -0.02, "hole_barrier_eV": 1.135, "work_function_of_slab_underside_eV": 4.968, "vacuum_level_change_on_adding_sheet_eV": -0.139, "rigid_work_of_separation_J_per_m2": 5.795, "spacing_between_outer_planes_A": 1.874}, "largest_force_eV_per_A": 0.015, "structure_from_learned_potential": {"cell_A": [[-6.802, 5.006, 0.0], [-3.401, -10.012, 0.0], [0.0, 0.0, 30.716]], "symbols": ["Ti", "Ti", "S", "S", "S", "S", "S", "S", "Ti", "Ti", "S", "S", "S", "S", "S", "S", "Ti", "Ti", "S", "S", "S", "S", "S", "S", "Ti", "Ti", "S", "S", "S", "S", "S", "S", "Ti", "Ti", "S", "S", "S", "S", "S", "S", "W", "W", "W", "W", "W", "W", "W", "W", "W", "W", "W", "W", "W", "W", "W", "W", "W", "W", "W", "W", "W", "W", "W", "W", "W", "W", "W", "W", "W", "W", "W", "W", "W", "W", "W", "W", "W", "W", "W", "W", "W", "W", "W", "W", "W", "W", "W", "W", "W", "W", "W", "W", "W", "W", "W", "W", "W", "W", "W", "W"], "positions_A": [[-7.862, -4.95, 22.238], [-6.272, -2.467, 19.439], [-6.005, -4.144, 17.64], [-6.113, -3.93, 23.637], [-7.922, -1.525, 17.841], [-6.162, -0.996, 23.582], [-7.868, -2.41, 21.237], [-6.213, -4.944, 20.414], [-7.861, 0.07, 22.123], [-6.232, 2.649, 19.567], [-6.438, 1.332, 17.433], [-6.176, 1.041, 23.644], [-7.899, 3.845, 18.028], [-6.184, 4.05, 23.716], [-7.912, 2.604, 21.282], [-6.176, 0.137, 20.301], [-4.448, -4.944, 22.112], [-2.739, -2.417, 19.564], [-2.808, -3.784, 17.468], [-2.77, -3.923, 23.596], [-4.765, -1.389, 17.644], [-2.79, -0.976, 23.622], [-4.522, -2.391, 21.125], [-2.754, -4.875, 20.306], [-4.476, 0.071, 22.124], [-2.822, 2.572, 19.652], [-3.204, 1.445, 17.533], [-2.785, 1.059, 23.676], [-4.506, 3.613, 18.21], [-2.718, 4.045, 23.676], [-4.51, 2.574, 21.323], [-2.761, 0.118, 20.354], [-1.077, 0.089, 22.206], [0.712, 2.451, 19.486], [1.081, 0.894, 17.572], [0.64, 1.082, 23.714], [-0.863, 3.327, 17.778], [0.651, 4.057, 23.605], [-1.014, 2.602, 21.235], [0.624, 0.096, 20.456], [-4.843, 2.475, 15.99], [-5.541, -0.059, 15.697], [-2.8, -0.004, 15.763], [-0.105, -0.025, 15.802], [-6.421, -2.45, 15.99], [-3.693, -2.428, 15.73], [-1.006, -2.441, 15.902], [-7.453, -4.983, 15.983], [-4.443, -4.97, 15.992], [-1.44, -5.038, 15.906], [-5.373, -7.486, 15.785], [-2.565, -7.421, 15.949], [-5.81, 3.754, 13.623], [-6.66, 1.252, 13.623], [-3.826, 1.252, 13.623], [-4.393, -8.76, 13.623], [-7.511, -1.252, 13.623], [-4.676, -1.252, 13.623], [-1.842, -1.252, 13.623], [-8.361, -3.754, 13.623], [-5.527, -3.754, 13.623], [-2.692, -3.754, 13.623], [-6.377, -6.258, 13.623], [-3.543, -6.258, 13.623], [-3.401, -10.012, 11.388], [-0.85, -2.503, 11.388], [-4.818, 2.503, 11.388], [-5.385, -7.509, 11.388], [-1.7, -5.006, 11.388], [-5.668, 0.0, 11.388], [-2.834, 0.0, 11.388], [-2.551, -7.509, 11.388], [-6.519, -2.503, 11.388], [-3.684, -2.503, 11.388], [-7.369, -5.006, 11.388], [-4.535, -5.006, 11.388], [-4.393, -8.76, 9.148], [-1.842, -1.252, 9.148], [-5.81, 3.754, 9.148], [-6.377, -6.258, 9.148], [-2.692, -3.754, 9.148], [-6.66, 1.252, 9.148], [-3.826, 1.252, 9.148], [-3.543, -6.258, 9.148], [-7.511, -1.252, 9.148], [-4.676, -1.252, 9.148], [-8.361, -3.754, 9.148], [-5.527, -3.754, 9.148], [-5.385, -7.509, 7.0], [-2.834, 0.0, 7.0], [-3.401, -10.012, 7.0], [-7.369, -5.006, 7.0], [-3.684, -2.503, 7.0], [-0.85, -2.503, 7.0], [-4.818, 2.503, 7.0], [-4.535, -5.006, 7.0], [-1.7, -5.006, 7.0], [-5.668, 0.0, 7.0], [-2.551, -7.509, 7.0], [-6.519, -2.503, 7.0]]}, "structure_after_dft": {"cell_A": [[-6.802, 5.006, 0.0], [-3.401, -10.012, 0.0], [0.0, 0.0, 30.716]], "symbols": ["Ti", "Ti", "S", "S", "S", "S", "S", "S", "Ti", "Ti", "S", "S", "S", "S", "S", "S", "Ti", "Ti", "S", "S", "S", "S", "S", "S", "Ti", "Ti", "S", "S", "S", "S", "S", "S", "Ti", "Ti", "S", "S", "S", "S", "S", "S", "W", "W", "W", "W", "W", "W", "W", "W", "W", "W", "W", "W", "W", "W", "W", "W", "W", "W", "W", "W", "W", "W", "W", "W", "W", "W", "W", "W", "W", "W", "W", "W", "W", "W", "W", "W", "W", "W", "W", "W", "W", "W", "W", "W", "W", "W", "W", "W", "W", "W", "W", "W", "W", "W", "W", "W", "W", "W", "W", "W"], "positions_A": [[-8.1, -4.962, 22.239], [-6.344, -2.545, 19.458], [-6.052, -4.254, 17.607], [-6.366, -3.964, 23.683], [-7.951, -1.556, 17.83], [-6.443, -1.015, 23.651], [-8.018, -2.472, 21.243], [-6.419, -5.025, 20.43], [-8.11, 0.041, 22.133], [-6.503, 2.514, 19.657], [-6.547, 1.261, 17.372], [-6.45, 1.02, 23.705], [-8.064, 3.646, 18.181], [-6.414, 4.053, 23.74], [-8.193, 2.545, 21.343], [-6.387, 0.051, 20.343], [-4.671, -4.978, 22.133], [-3.007, -2.446, 19.518], [-2.891, -3.854, 17.376], [-3.003, -3.973, 23.646], [-4.789, -1.456, 17.804], [-3.034, -0.976, 23.712], [-4.707, -2.488, 21.24], [-2.973, -4.978, 20.291], [-4.74, 0.031, 22.213], [-3.183, 2.499, 19.819], [-3.196, 1.425, 17.525], [-3.037, 1.062, 23.713], [-4.765, 3.4, 18.332], [-2.947, 4.013, 23.682], [-4.82, 2.519, 21.453], [-3.044, 0.05, 20.413], [-1.326, 0.062, 22.224], [0.617, 2.398, 19.484], [1.059, 0.773, 17.564], [0.385, 1.084, 23.72], [-0.806, 3.29, 17.622], [0.416, 4.003, 23.616], [-1.21, 2.523, 21.204], [0.378, 0.032, 20.476], [-4.886, 2.521, 15.947], [-5.475, -0.083, 15.75], [-2.798, 0.026, 15.72], [-0.102, -0.03, 15.715], [-6.45, -2.474, 16.013], [-3.753, -2.374, 15.729], [-1.074, -2.392, 15.898], [-7.473, -4.968, 15.847], [-4.468, -4.979, 15.933], [-1.37, -5.052, 15.929], [-5.41, -7.504, 15.732], [-2.55, -7.466, 15.952], [-5.81, 3.754, 13.608], [-6.66, 1.252, 13.608], [-3.826, 1.252, 13.608], [-4.393, -8.76, 13.608], [-7.511, -1.252, 13.608], [-4.676, -1.252, 13.608], [-1.842, -1.252, 13.608], [-8.361, -3.754, 13.608], [-5.527, -3.754, 13.608], [-2.692, -3.754, 13.608], [-6.377, -6.258, 13.608], [-3.543, -6.258, 13.608], [-3.401, -10.012, 11.379], [-0.85, -2.503, 11.379], [-4.818, 2.503, 11.379], [-5.385, -7.509, 11.379], [-1.7, -5.006, 11.379], [-5.668, 0.0, 11.379], [-2.834, 0.0, 11.379], [-2.551, -7.509, 11.379], [-6.519, -2.503, 11.379], [-3.684, -2.503, 11.379], [-7.369, -5.006, 11.379], [-4.535, -5.006, 11.379], [-4.393, -8.76, 9.143], [-1.842, -1.252, 9.143], [-5.81, 3.754, 9.143], [-6.377, -6.258, 9.143], [-2.692, -3.754, 9.143], [-6.66, 1.252, 9.143], [-3.826, 1.252, 9.143], [-3.543, -6.258, 9.143], [-7.511, -1.252, 9.143], [-4.676, -1.252, 9.143], [-8.361, -3.754, 9.143], [-5.527, -3.754, 9.143], [-5.385, -7.509, 6.985], [-2.834, 0.0, 6.985], [-3.401, -10.012, 6.985], [-7.369, -5.006, 6.985], [-3.684, -2.503, 6.985], [-0.85, -2.503, 6.985], [-4.818, 2.503, 6.985], [-4.535, -5.006, 6.985], [-1.7, -5.006, 6.985], [-5.668, 0.0, 6.985], [-2.551, -7.509, 6.985], [-6.519, -2.503, 6.985]]}}], "notes_on_the_results": {"notes": ["in the first cell, the atoms of the sheet's lowest plane lie from 1.52 to 2.49 Å over the contact's top plane, and the barriers are means over places that differ by up to 0.20 eV", "in the second cell, the atoms of the sheet's lowest plane lie from 1.52 to 2.48 Å over the contact's top plane, and the barriers are means over places that differ by up to 0.19 eV", "in the slab's own method the sheet's conduction edge lies at −0.39 eV from the Fermi level, so with 0.1 eV of smearing electrons enter that band and hold the Fermi level there; the electron barrier uses HSE06's edge with its spin–orbit shift, which lies at +0.37 eV from that one", "a bond in the sheet has changed by over 10%, so the barriers only say where the free sheet's edges would lie"]}, "run_times": ["starting structure from the learned potential PET-MAD, 2 runs (88 to 100 atoms): 96 to 101 s each on 16 vCPUs (AMD EPYC).", "r²SCAN+rVV10 relaxation in our DFT code (88 atoms): 948 s on 16 vCPUs (AMD EPYC).", "r²SCAN+rVV10 single point in our DFT code, 2 runs (88 to 100 atoms): 118 to 478 s each on 60 vCPUs (AMD EPYC, Intel Xeon).", "r²SCAN+rVV10 single points on the whole and its two parts in our DFT code (88 atoms): 305 s on 16 vCPUs (AMD EPYC).", "r²SCAN+rVV10 relaxation in our DFT code (100 atoms): 426 s on 60 vCPUs (AMD EPYC).", "r²SCAN+rVV10 single points on the whole and its two parts in our DFT code (100 atoms): 533 s on 60 vCPUs (Intel Xeon)."]}